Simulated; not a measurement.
{"formula": "SrCdTi2O6", "space_group": "C2/c", "property": "refractive index and optical absorption", "method": {"name": "r²SCAN by independent particles, moved to HSE06's gap, without excitons, local fields, phonons or spin–orbit coupling", "program": "dft", "known_error": "In our tests on 54 crystals with direct gaps over 1.2 eV, it missed the refractive index measured below the gap by 3% on average, while Abbe numbers were about a quarter too high, and absorption near the edge was often only half the measured."}, "notes": ["The onsets share the error of HSE06's gap. In our tests on 35 oxides of early transition metals to which it gave over 4 eV, HSE06's gap was always wider than the measured one, mostly an edge of absorption, by 1.0 eV on average.", "Coordinates of k are in the reciprocal axes of the conventional cell.", "The remaining notes are on the crystal's structure and ground state.", "In a wide-gap oxide of Ti, V, Nb, Ta, Mo or W, the gap in r²SCAN is typically 0 to 15% below the measured edge of absorption, by our tests."], "values": {"refractive_index_at_long_wavelengths": 1.92, "electronic_permittivity": 3.68, "refractive_index_at_589_nm": 1.96, "refractive_index_at_589_nm_by_polarisation": {"at 29° from c": 1.93, "along b": 1.96, "at 55° from a": 1.99}, "birefringence_at_long_wavelengths": 0.055, "birefringence_at_589_nm": 0.059, "abbe_number": 29, "onset_of_direct_absorption_at_1_per_μm_eV": 5.03, "onset_above_band_gap_eV": 0.26, "onset_of_direct_absorption_at_10_per_μm_eV": 5.28, "direct_absorption_at_589_nm_per_μm": 0, "efficiency_of_an_ideal_solar_cell_0.5_μm_thick_by_direct_absorption_percent": 0.0}, "structure": {"cell": {"a": 9.336, "b": 11.124, "c": 6.507, "beta": 115.62}, "sites": [["Sr", "4e", 0, 0.1045, 0.25], ["Cd", "4e", 0, 0.7842, 0.25], ["Ti", "8f", 0.1467, 0.426, 0.1862], ["O", "8f", 0.1073, 0.2729, 0.096], ["O", "8f", 0.1151, 0.4618, 0.4522], ["O", "8f", 0.139, 0.0717, 0.6745]], "relaxed_in": "r²SCAN", "starting_structure": "a calculated one from the Alexandria database"}, "ground_state": {"method": "r²SCAN", "program": "dft", "energy_above_hull_meV_per_atom": 89, "magnetic_order": "none"}, "notes_on_the_results": {"notes": ["Every transition is moved up by 1.08 eV, which makes the least direct gap 5.01 eV, as in HSE06. The band gap in HSE06 is 4.77 eV, and without phonons nothing is absorbed between the two.", "The transition across r²SCAN's least direct gap, at a point near k = (0.1, 0, −0.05), is weak: its Kane energy 2|p|²/m is 0.03 eV, as a mean over polarisations. That is summed over the 2 transitions within about 0.03 eV of the lowest. The first transition at that point whose mean Kane energy is 1 eV or more lies 0.61 eV higher.", "Some polarisation reaches 1 per μm at 5.01 eV, and at 5.17 eV all of them do, a spread of 0.16 eV. The first polarisation lies at 29° from c and the last along b, 90° apart.", "Up to 12 eV, the mean ε₂, smoothed by 0.1 eV, has peaks of 5.1 at 6.4 eV and 4.9 at 8.5 eV."]}, "run_times": {"this_property": ["HSE06 single point with band energies (20 atoms, 3×3×3 k-mesh, bands at 8 k-points): 25 s on 16 vCPUs (Intel Xeon).", "r²SCAN single point with independent-particle optics (20 atoms, 60 k-points, 30-point k-mesh for the optics, 184 bands, k·p interpolation between the k-points): 2.6 min on 4 vCPUs (Intel Xeon).", "r²SCAN single point with independent-particle optics (20 atoms, 60 k-points, 1 k-point for the optics, 66 empty bands): 57 s on 4 vCPUs (Intel Xeon).", "Together these used 21 vCPU-minutes."]}}